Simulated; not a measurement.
{"material": "amorphous SiO₂/largely crystalline HfO₂ with an oxide layer of 75% Ge and 25% Ta", "family": "dipole layers between amorphous silica and largely crystalline hafnia", "design": {"dopant": "Ta", "codopant": "Ge", "share": 75}, "added_cations_1e14_per_cm2": {"Ge": 5.44, "Ta": 1.81}, "method": "Learned potentials made this structure. NEP89 quenched the two films, and PET-MAD relaxed them, and then, with every mass set to 25 u, melted the middle of the stack at 5000 K, held it at 3200 K for 4.5 ps, cooled it to 1400 K in 9 ps and then to 100 K, and relaxed it. r²SCAN at 500 eV (PAW, Γ point, dipole correction) then relaxed it for up to 12 steps, towards 0.12 eV/Å. Atoms tagged 0 stayed where the potentials put them, and those tagged 2 moved as one body. The undoped stacks' and crystalline oxides' values were calculated beforehand in the DFT code, with the same PAW files. A threshold shift is the vacuum step of a blank, which is the same stack with a layer of HfO₂, less this stack's.", "check_against_measurements": "This method missed its check: for six elements, differences between mean shifts were 0.32 V off, where 0.25 was allowed and predicting no change gives 0.44. That supports a large change's direction, and not its size. The other quantities are unchecked. No measured shift was compared for Ge.", "limits": "There is no silicon channel, gate metal or fixed charge, and the layer was put at the interface by hand. The potentials have no explicit long-range electrostatics. PET-MAD's energies favour large dipoles more than r²SCAN's do, so it probably exaggerates differences between layers. The slab's free faces can set its gap. The melt's height is fixed by an assumed volume for each oxide, which the added thickness mostly repeats.", "note": "This is one small glass. Its step scatters from glass to glass by 0.6 to 1.2 V, depending on the layer, so only the mean of many is a prediction. A state's shares are as the DFT code divides it among the atoms, and another division would give other shares.", "zero_of_the_shifts": "The blank only adds HfO₂ to HfO₂, which should shift nothing, yet its vacuum step lies 0.26 ± 0.05 V from that of the stack with no layer, for an unknown cause. So the zero of these shifts is unsure by about that much, and those from the blank were mostly more negative than the measured ones. This layer's mean shift is negative from the blank and positive from the stack with no layer, so the calculation doesn't show which way it moves a threshold.", "threshold_shift_of_all_cells_V": {"mean": -0.209, "standard_error": 0.072, "cells": 126, "mean_from_the_stack_with_no_layer": 0.06}, "r2SCAN": {"vacuum_step_hafnia_less_silica_eV": -0.974, "slab_gap_eV": 3.897, "highest_filled_state_shares": {"O": 0.94, "Si": 0.0, "Hf": 0.04, "Ge": 0.01, "Ta": 0.0}, "lowest_empty_state_shares": {"O": 0.59, "Si": 0.05, "Hf": 0.08, "Ge": 0.18, "Ta": 0.1}, "threshold_shift_V": -0.851, "largest_force_left_eV_per_angstrom": 0.119, "dopants": {"Ge": {"effective_coordination_number": 3.97, "oxygen_bond_angstrom": 1.754, "share_of_its_oxygens_on_Si": 0.33, "share_of_its_oxygens_on_Hf": 0.38}, "Ta": {"effective_coordination_number": 4.29, "oxygen_bond_angstrom": 1.885, "share_of_its_oxygens_on_Si": 0.11, "share_of_its_oxygens_on_Hf": 0.44}}, "Si_O_Si_bridges": 43, "oxygens_on_one_Si": 10, "O_O_bonds": 0}, "structure_from_the_learned_potentials": {"cell_angstrom": [10.5, 10.5, 29.0], "elements": "O Si O O O O O O Si Si O O O Si O O O Si O O Si O O O Si Si O Si Si Si Si O O O O O O Si Si O Si O Si O O O O O Si Si O O O Si O O O Si O O Si O Si O O Si Si O O O O O Hf O O O Hf O O O O O O O O O Hf O Hf O O O O O O O Hf O O O O O Hf O Hf O O O Hf O Hf Hf Hf O O O Hf O Hf Hf O O O Hf Hf O Hf O Hf O O Hf O O O Hf O Hf Hf Hf O Hf O O O Ge O O Ta O O Ge O Ge O O O O Ge O O O O O Ge Ge O O Ta", "tags": "1100001100011111010100011011000110001000100101011100010010010101011010002121112222112222121221221112211112122222121211112112212221221111121221111111111111111111111111111", "positions_angstrom": [[9.236, 3.363, 11.874], [0.788, 1.146, 9.174], [7.84, 9.416, 5.568], [8.157, 5.403, 7.358], [1.144, 0.239, 5.815], [3.814, 4.537, 5.556], [6.449, 8.862, 10.508], [6.858, 0.744, 9.533], [5.002, 1.686, 6.09], [2.759, 5.348, 6.518], [5.724, 2.92, 5.345], [3.686, 1.0, 11.604], [4.345, 10.076, 9.545], [3.184, 10.287, 10.65], [7.639, 5.502, 11.567], [6.335, 7.57, 13.026], [7.448, 3.324, 8.866], [9.114, 4.878, 11.309], [1.737, 1.59, 7.937], [1.741, 0.131, 10.022], [8.158, 5.497, 5.73], [0.932, 2.723, 5.617], [3.029, 6.828, 5.937], [9.318, 4.959, 9.71], [9.694, 9.592, 11.637], [9.995, 9.21, 8.62], [9.833, 8.814, 10.19], [10.287, 2.119, 11.736], [6.322, 9.556, 6.134], [4.019, 7.942, 6.552], [8.679, 4.283, 8.408], [4.977, 5.53, 9.972], [10.232, 5.84, 11.981], [1.177, 5.092, 6.417], [6.14, 9.698, 7.752], [0.122, 8.522, 5.572], [0.807, 2.115, 13.01], [4.744, 5.787, 8.414], [5.435, 4.437, 5.799], [9.903, 0.354, 8.67], [3.914, 5.123, 11.157], [5.652, 0.36, 5.474], [0.051, 3.935, 6.195], [5.379, 2.493, 13.001], [9.838, 3.474, 7.59], [5.428, 2.618, 10.279], [8.956, 8.503, 7.608], [9.513, 0.702, 11.596], [1.98, 8.798, 12.862], [6.305, 2.178, 9.001], [4.578, 7.365, 7.989], [5.369, 8.294, 5.72], [9.338, 4.465, 5.241], [6.75, 8.934, 12.13], [8.583, 6.984, 5.33], [2.973, 9.179, 6.462], [0.466, 2.329, 10.251], [1.333, 9.26, 6.419], [5.412, 1.902, 7.636], [2.507, 5.91, 11.002], [9.041, 8.372, 5.986], [2.92, 8.943, 11.523], [1.845, 1.586, 6.317], [8.344, 9.038, 12.32], [5.596, 4.886, 7.361], [4.521, 2.366, 11.594], [5.952, 9.903, 9.341], [3.397, 1.702, 5.908], [0.488, 9.318, 12.561], [3.217, 5.222, 8.101], [0.969, 8.95, 7.975], [6.674, 5.241, 5.1], [6.466, 7.804, 23.473], [1.89, 2.254, 16.008], [10.422, 6.066, 23.847], [9.81, 4.053, 17.71], [4.997, 7.752, 19.69], [1.678, 1.207, 18.93], [2.364, 9.562, 23.894], [5.169, 9.553, 23.843], [2.682, 4.306, 22.07], [10.463, 4.318, 21.883], [6.888, 1.165, 19.006], [9.565, 2.556, 20.17], [2.364, 6.056, 23.888], [7.938, 0.808, 22.082], [6.464, 0.805, 23.47], [7.61, 9.558, 23.9], [10.327, 4.421, 19.655], [10.469, 0.809, 21.886], [1.139, 9.737, 16.938], [10.414, 2.569, 23.837], [2.688, 0.807, 22.079], [6.863, 7.901, 16.367], [5.219, 7.799, 21.885], [7.941, 7.812, 22.089], [2.56, 9.796, 18.384], [4.778, 5.485, 12.484], [4.047, 7.052, 15.004], [5.212, 4.304, 21.877], [2.358, 2.561, 23.889], [4.39, 2.56, 20.26], [5.126, 0.798, 19.706], [9.181, 9.608, 20.285], [2.719, 2.713, 17.852], [10.471, 7.823, 21.894], [0.77, 6.17, 15.716], [7.935, 4.313, 22.077], [3.802, 6.056, 22.36], [7.605, 2.558, 23.888], [9.053, 6.062, 22.373], [1.214, 4.31, 23.466], [2.709, 5.738, 18.602], [5.218, 0.8, 21.882], [0.901, 6.335, 19.125], [5.167, 6.049, 23.839], [5.59, 4.432, 19.714], [3.4, 7.748, 18.328], [10.106, 7.841, 19.715], [4.665, 8.832, 14.402], [5.163, 2.557, 23.836], [8.598, 5.815, 16.073], [3.919, 9.639, 20.214], [1.22, 7.812, 23.477], [1.215, 0.81, 23.471], [3.87, 5.998, 20.268], [3.804, 9.557, 22.365], [7.61, 6.055, 23.898], [9.048, 2.562, 22.363], [9.627, 1.001, 17.938], [10.42, 9.57, 23.858], [3.799, 2.558, 22.359], [2.376, 4.718, 16.901], [5.909, 9.28, 18.653], [6.241, 6.317, 19.375], [2.693, 5.62, 15.129], [9.202, 6.055, 20.272], [6.46, 4.306, 23.465], [10.439, 0.692, 19.783], [9.057, 9.562, 22.377], [2.689, 7.809, 22.082], [7.892, 2.248, 17.782], [1.743, 3.896, 19.265], [3.927, 0.933, 18.049], [2.849, 9.5, 14.02], [0.651, 2.306, 14.774], [1.106, 9.292, 19.635], [10.045, 3.648, 14.997], [5.81, 3.385, 14.649], [4.249, 4.174, 18.288], [10.133, 0.88, 15.099], [8.566, 7.496, 16.402], [9.366, 8.662, 15.348], [10.132, 4.942, 16.186], [7.199, 3.722, 18.876], [1.836, 7.234, 13.304], [5.054, 9.843, 16.011], [7.793, 0.069, 16.668], [1.412, 5.797, 12.377], [5.769, 9.878, 12.968], [9.3, 8.19, 17.872], [1.964, 4.644, 13.538], [6.847, 4.854, 14.132], [4.266, 4.089, 15.202], [6.452, 5.859, 12.76], [6.455, 9.504, 17.002], [6.755, 2.63, 16.07], [3.484, 3.589, 11.383], [9.87, 10.149, 16.44]]}, "structure_after_r2SCAN": {"cell_angstrom": [10.5, 10.5, 29.0], "elements": "O Si O O O O O O Si Si O O O Si O O O Si O O Si O O O Si Si O Si Si Si Si O O O O O O Si Si O Si O Si O O O O O Si Si O O O Si O O O Si O O Si O Si O O Si Si O O O O O Hf O O O Hf O O O O O O O O O Hf O Hf O O O O O O O Hf O O O O O Hf O Hf O O O Hf O Hf Hf Hf O O O Hf O Hf Hf O O O Hf Hf O Hf O Hf O O Hf O O O Hf O Hf Hf Hf O Hf O O O Ge O O Ta O O Ge O Ge O O O O Ge O O O O O Ge Ge O O Ta", "tags": "1100001100011111010100011011000110001000100101011100010010010101011010002121112222112222121221221112211112122222121211112112212221221111121221111111111111111111111111111", "positions_angstrom": [[9.066, 3.386, 11.76], [0.758, 1.18, 9.157], [7.84, 9.416, 5.568], [8.157, 5.403, 7.358], [1.144, 0.239, 5.815], [3.814, 4.537, 5.556], [6.384, 8.881, 10.478], [6.835, 0.762, 9.54], [5.002, 1.686, 6.09], [2.759, 5.348, 6.518], [5.724, 2.92, 5.345], [3.675, 1.03, 11.563], [4.31, 10.137, 9.476], [3.165, 10.336, 10.599], [7.484, 5.533, 11.494], [6.257, 7.64, 12.951], [7.448, 3.324, 8.866], [8.97, 4.928, 11.274], [1.737, 1.59, 7.937], [1.702, 0.194, 10.033], [8.158, 5.497, 5.73], [0.932, 2.723, 5.617], [3.029, 6.828, 5.937], [9.272, 5.024, 9.691], [9.675, 9.627, 11.615], [9.995, 9.21, 8.62], [9.82, 8.821, 10.181], [10.192, 2.205, 11.637], [6.322, 9.556, 6.134], [4.019, 7.942, 6.552], [8.679, 4.283, 8.408], [4.923, 5.553, 9.976], [10.077, 5.891, 11.973], [1.177, 5.092, 6.417], [6.14, 9.698, 7.752], [0.122, 8.522, 5.572], [0.743, 2.371, 12.856], [4.744, 5.787, 8.414], [5.435, 4.437, 5.799], [9.903, 0.354, 8.67], [3.783, 5.163, 11.096], [5.652, 0.36, 5.474], [0.051, 3.935, 6.195], [5.251, 2.607, 12.995], [9.838, 3.474, 7.59], [5.411, 2.66, 10.274], [8.956, 8.503, 7.608], [9.509, 0.738, 11.556], [1.989, 8.841, 12.773], [6.29, 2.196, 9.008], [4.578, 7.365, 7.989], [5.369, 8.294, 5.72], [9.338, 4.465, 5.241], [6.713, 8.995, 12.089], [8.583, 6.984, 5.33], [2.973, 9.179, 6.462], [0.377, 2.402, 10.157], [1.333, 9.26, 6.419], [5.412, 1.902, 7.636], [2.346, 5.885, 10.88], [9.041, 8.372, 5.986], [2.912, 8.968, 11.425], [1.845, 1.586, 6.317], [8.307, 9.078, 12.262], [5.596, 4.886, 7.361], [4.469, 2.419, 11.57], [5.917, 9.934, 9.324], [3.397, 1.702, 5.908], [0.478, 9.33, 12.512], [3.217, 5.222, 8.101], [0.969, 8.95, 7.975], [6.674, 5.241, 5.1], [6.151, 8.445, 23.2], [1.652, 2.756, 15.868], [10.107, 6.706, 23.573], [9.527, 4.636, 17.445], [4.684, 8.389, 19.445], [1.459, 1.801, 18.73], [2.049, 10.202, 23.62], [4.854, 10.194, 23.569], [2.367, 4.947, 21.796], [10.148, 4.958, 21.61], [6.659, 1.774, 18.872], [9.235, 3.166, 19.826], [2.05, 6.696, 23.614], [7.623, 1.448, 21.809], [6.149, 1.445, 23.196], [7.295, 10.199, 23.626], [10.049, 5.065, 19.391], [10.154, 1.449, 21.613], [0.872, 10.296, 16.677], [10.099, 3.21, 23.564], [2.373, 1.447, 21.805], [6.568, 8.488, 15.984], [4.904, 8.439, 21.611], [7.626, 8.452, 21.815], [2.288, 10.407, 18.089], [4.584, 5.617, 12.442], [3.981, 7.27, 15.009], [4.897, 4.944, 21.604], [2.043, 3.201, 23.615], [4.034, 3.18, 19.948], [4.846, 1.43, 19.448], [8.889, 10.227, 20.01], [2.504, 3.318, 17.7], [10.156, 8.463, 21.62], [0.593, 6.598, 15.382], [7.62, 4.953, 21.803], [3.488, 6.696, 22.087], [7.29, 3.198, 23.615], [8.738, 6.702, 22.099], [0.9, 4.951, 23.193], [2.404, 6.372, 18.342], [4.903, 1.441, 21.608], [0.574, 6.954, 18.8], [4.852, 6.69, 23.565], [5.306, 5.11, 19.48], [3.111, 8.377, 18.064], [9.787, 8.459, 19.426], [4.676, 9.019, 14.399], [4.848, 3.197, 23.562], [8.369, 6.375, 15.721], [3.633, 10.274, 19.943], [0.905, 8.452, 23.203], [0.9, 1.451, 23.198], [3.552, 6.647, 20.006], [3.489, 10.198, 22.092], [7.295, 6.695, 23.624], [8.733, 3.202, 22.09], [9.415, 1.548, 17.698], [10.105, 10.21, 23.584], [3.484, 3.198, 22.085], [2.061, 5.214, 16.728], [5.69, 9.863, 18.44], [5.958, 6.974, 19.176], [2.556, 5.923, 14.941], [8.91, 6.687, 20.011], [6.145, 4.946, 23.192], [10.2, 1.272, 19.529], [8.742, 10.202, 22.104], [2.374, 8.45, 21.808], [7.744, 2.904, 17.774], [1.465, 4.539, 19.08], [3.7, 1.53, 17.765], [2.833, 9.569, 13.913], [0.505, 2.839, 14.563], [0.812, 9.892, 19.341], [9.812, 4.128, 14.728], [5.572, 3.575, 14.634], [3.995, 4.863, 18.044], [9.881, 1.46, 14.863], [8.291, 8.051, 16.078], [9.144, 9.206, 15.075], [9.887, 5.458, 15.881], [6.95, 4.405, 18.738], [1.874, 7.252, 13.148], [4.785, 10.353, 15.833], [7.583, 0.551, 16.446], [1.273, 5.828, 12.271], [5.782, 9.987, 12.924], [8.936, 8.702, 17.598], [1.807, 4.711, 13.478], [6.659, 4.982, 14.072], [4.031, 4.331, 15.137], [6.288, 5.936, 12.674], [6.216, 10.072, 16.794], [6.548, 3.038, 16.105], [3.41, 3.616, 11.304], [9.601, 10.722, 16.168]]}, "run_times": ["melt and quench of 2 cells with the learned potential PET-MAD, 64 runs (169 atoms): 2,138 to 6,758 s each on 4 vCPUs (AMD EPYC, Intel Xeon).", "r²SCAN relaxation, 127 runs (169 atoms): 109 to 902 s each on 16 vCPUs (AMD EPYC, Intel Xeon).", "HSE06 single point, 4 runs (169 atoms): 449 to 876 s each on 16 vCPUs (AMD EPYC, Intel Xeon)."]}